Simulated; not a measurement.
{"formula": "ErCoGa", "space_group": "Pnma", "property": "Bader charges", "method": {"name": "r²SCAN, with Bader's analysis of the density", "program": "our DFT code", "known_error": "In our tests on ten compounds of lanthanides with 4f in the core, our DFT code's charge on the lanthanide was 0.03 to 0.08 e higher than VASP's, and no other element's differed by more."}, "notes": ["A Bader charge is not an oxidation state: in a salt it's usually smaller, and in an alloy it also counts how the atoms share the space.", "Our own script averages the atoms' charges, and gives any maximum of the density on a bond between two like atoms of a non-metal or metalloid to those atoms.", "Electrons between the atoms, as in an electride, count as an atom's unless the density has a maximum there.", "The remaining notes are on the crystal's structure and ground state.", "Er is calculated as trivalent, with its 4f electrons held in the core, so their moment and levels are left out. Its PAW file is pslibrary's, regenerated with an added f projector that was set by agreement with VASP.", "r²SCAN puts the magnetic metals Cr, Fe and Co too low in energy beside many of their compounds, so one that has been made can seem unstable, most of all where that element is among its competing phases.", "r²SCAN can give a metal moments that are too large, or that the real one lacks, and can choose the wrong order."], "values": {"mean_charges_e": {"Er": 1.46, "Co": -0.76, "Ga": -0.69}, "mean_basin_volumes_Å3": {"Er": 16.2, "Co": 17.2, "Ga": 19.2}}, "structure": {"cell": {"a": 7.095, "b": 4.377, "c": 6.77}, "sites": [["Er", "4c", 0.0209, 0.25, 0.1958], ["Co", "4c", 0.3451, 0.25, 0.9303], ["Ga", "4c", 0.1954, 0.25, 0.6047]], "relaxed_in": "r²SCAN", "starting_structure": "a measured one from the Crystallography Open Database"}, "ground_state": {"method": "r²SCAN", "program": "our DFT code", "energy_above_hull_meV_per_atom": 14, "magnetic_order_without_4f_moments": "antiferromagnetic"}, "run_times": {"this_property": ["Our DFT code, r²SCAN single point with Bader charges (12 atoms, 400 k-points, spin-polarised): 85 s on 16 vCPUs (AMD EPYC)."]}}